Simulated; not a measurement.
{"formula": "NiPt", "space_group": "P4/mmm", "property": "a calculation that gave no result", "of": {"calculation": "quasi-harmonic phonons", "settings": {"functional": "r2SCAN", "axes": true}}, "method": {"name": "quasi-harmonic phonons, for the crystal as relaxed in r²SCAN", "program": "dft"}, "notes": ["The remaining notes are on the crystal's structure and ground state.", "r²SCAN can give a metal moments that are too large, or that the real one lacks, and can choose the wrong order."], "caution": "The crystal's structure or ground state is in some doubt; see the notes after the results.", "structure": {"cell": {"a": 2.71, "c": 3.572}, "sites": [["Ni", "1a", 0, 0, 0], ["Pt", "1d", 0.5, 0.5, 0.5]], "relaxed_in": "r²SCAN", "starting_structure": "a calculated one from the Materials Project"}, "ground_state": {"method": "r²SCAN", "program": "dft", "energy_above_hull_meV_per_atom": 0, "magnetic_order": "ferromagnetic"}, "notes_on_the_results": {"notes": ["The expansion isn't settled, since the crystal is unstable near the volume that zero-point motion gives it, with an imaginary mode of 78i cm⁻¹ at q = (1/4, 1/4, 1/2), which has 100% of its kinetic energy on Pt. In a magnet that may only mean that small shifts of the atoms put the electrons in another state, or in a metal that the functional overstates the moments. Wavevectors q are in the reciprocal axes of the conventional cell.", "The remaining notes are on the crystal's structure and ground state.", "Learned potentials relaxed some other structures of this formula and put them higher, and DFT didn't calculate them, so one may still be lower."]}, "run_times": {"this_calculation": ["The learned potential PET-OMat, relaxation, and quasi-harmonic phonons in supercells (2-atom unit cell): 17 s on 4 vCPUs (Intel Xeon).", "r²SCAN single point, 10 runs (2 atoms, 8,424 k-points, spin-polarised): 21 to 35 s each on 4 vCPUs (AMD EPYC), summing to 4.5 min.", "r²SCAN single point, 24 runs (8 atoms, spin-polarised): from 26 s (250 k-points) to 1.9 min (288 k-points) on 16 vCPUs (AMD EPYC), summing to 23 min.", "Together these used 6.4 vCPU-hours."]}}